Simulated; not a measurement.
{"formula": "LiCa3OsO6", "space_group": "R-3c", "property": "sound speeds, the Debye temperature, and rough estimates of the thermal conductivity", "method": {"name": "Christoffel's equation for sound, starting from the crystal as relaxed in r²SCAN+D4", "program": "dft", "run_in": "r²SCAN+D4", "by_quantity": ["Debye temperature, longitudinal speed of sound, transverse speed of sound: r²SCAN+D4, from the elastic constants"], "in_general": "The elastic constants, from strained cells in the ground state's own method, give the speeds and the Debye temperature. Cahill's model gives the conductivity of a glass, and Slack's formula a rough one for the crystal, with no scattering calculated and the anharmonicity guessed from Poisson's ratio. In our test on 51 measured crystals, with r²SCAN's elastic constants, Slack's was typically off by a factor of 2.6, either way. The ground state's own program gives the stresses. Our own scripts fit the elastic constants to them, and apply the published formulas."}, "structure": {"cell": {"a": 9.23, "c": 10.72}, "sites": [["Li", "6a", 0, 0, 0.25], ["Ca", "18e", 0.3548, 0, 0.25], ["Os", "6b", 0, 0, 0], ["O", "36f", 0.0286, 0.1849, 0.3934]], "relaxed_in": "r²SCAN+D4", "starting_structure": "a measured one from the Crystallography Open Database"}, "values": {"longitudinal_sound_speed_of_a_polycrystal_in_km/s": 6.17, "shear_sound_speed_of_a_polycrystal_in_km/s": 3.49, "Debye_mean_of_the_sound_speeds_in_km/s": 3.87, "highest_sound_speed_in_any_direction_in_km/s": 6.52, "lowest_sound_speed_in_any_direction_in_km/s": 3.17, "acoustic_impedance_of_a_polycrystal_in_MRayl": 32.1, "Debye_temperature_from_the_elastic_constants_in_K": 503, "least_lattice_thermal_conductivity_at_300_K_by_Cahill's_model_in_W/(m_K)": 1.17, "lattice_thermal_conductivity_at_300_K_by_Slack's_formula_in_W/(m_K)": 5.9}, "notes_on_the_results": {"notes": ["Sound, from the elastic constants by the DFT code's r²SCAN+D4: in a polycrystal 6.17 km/s lengthwise and 3.49 in shear, from a bulk modulus of 114 GPa, a shear modulus of 63.3 GPa and a density of 5.21 g/cm³. Its acoustic impedance is 32.1 MRayl.", "The three waves' speeds in km/s are 6.11, 3.59 and 3.17 along a; 6.52, 3.58 and 3.58 along c. Over all directions they range from 3.17 to 6.52.", "Debye temperature: 503 K, from a mean speed of 3.87 km/s, which is over the single crystal's directions and weights the slowest waves most.", "Cahill's model gives 1.17 W/(m K) at 300 K for the conductivity that its lattice would have as a glass, which is roughly the least that it could have.", "Slack's formula gives 5.9 W/(m K) at 300 K, for 22 atoms in the primitive cell and a Grüneisen parameter of 1.58, which is only guessed from Poisson's ratio, 0.27. No scattering of phonons was calculated.", "A scan of these strained cells with the program dftd4 found no sharp step in D4."]}, "run_times": {"this_calculation": ["r²SCAN+D4 relaxation in a fixed cell for the elastic constants, 5 runs (22 atoms, 108 k-points, spin-polarised, 4 steps): 25 to 96 s each on 16 vCPUs, summing to 5.7 min.", "dftd4, D4 dispersion coefficients under strain (22 atoms): 2 s on 4 vCPUs (AMD EPYC).", "Together these used 92 vCPU-minutes."]}}